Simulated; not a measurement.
{"material": "TaPd₃ on AlAs(110)", "family": "metallic compounds on III–V and II–VI semiconductors", "design": {"semiconductor": "AlAs", "face": "(110)", "contact": "TaPd3"}, "name": "TaPd₃ on AlAs(110)", "semiconductor": "AlAs", "semiconductor_face": "(110)", "contact": "TaPd3", "contact_structure": "relaxed from COD 1523443", "contact_space_group": "I4/mmm", "spin": "none, so any magnetic order is left out", "terminating_element": null, "segregated_element": null, "method": "Periodic cells of alternating semiconductor and contact, each with two interfaces and its own orientation of the contact, which takes the strain. The learned potential PET-MAD chose each cell's endings and arrangement. Our DFT code then relaxed all but the semiconductor's middle in r²SCAN (PAW, 480 eV). A barrier joins r²SCAN's Fermi level to the bulk's HSE06 band edges through the electrostatic potential in that middle, with spin–orbit coupling in the valence edge. It and the interface energy are means of the cell's two interfaces. The interface energy is against the bulk semiconductor and the strained contact, whose strain energy is the learned potential's, at the chemical potentials given, which are in the middle of any range that is left free, and against the pure element for any added atoms. That with no reservoir has each cell at the potentials that favour it least, of those that the two crystals allow. A relaxation has settled once its forces are under 0.12 eV/Å and the next step promises under 0.03 eV, or once they are under 0.35 eV/Å and two steps have gained under 0.03 eV.", "check_against_measurements": {"summary": "This method failed its comparison with measurements on such contacts. Against 47 published barriers of cleanly laid contacts on III–V crystals, nearly all pure metals and two on an antimony-covered face, it was 0.30 eV off (root mean square), and 0.19 eV too low on average. The difference between two contacts on one crystal was 0.22 eV off, which is worse than the 0.17 eV of predicting none, though the difference between two semiconductors under one metal did beat that. These compounds, the ordered alloys and interface energies are unchecked. So these values are this method's, and aren't known to be a real contact's.", "properties": {}}, "notes": ["arsenic's chemical potential is against its layers as r²SCAN relaxed them, which lie much further apart than in grey arsenic", "every interface is clean and at 0 K; the search lets the outer 3 to 4 Å of each crystal mix, which for a reactive metal can take up most or all of the contact, as that may be only 11 Å thick", "the search is short and can miss the lowest arrangement, and the barriers have no image lowering or band bending", "the k-mesh is shifted to leave out the zone's centre, so states at a band's very edge aren't sampled; a negative barrier means that the Fermi level lies in the band, and its size is rough", "VASP supplied the band edges' small steps from the k-mesh to the true extrema, and the spin–orbit shift"], "caution": "Some of these results are doubtful; see the notes after them.", "electron_barrier_eV": 0.86, "hole_barrier_eV": 1.13, "hse06_band_gap_eV": 1.99, "interface_energy_J_per_m2": 0.59, "interface_energy_with_no_reservoir_J_per_m2": 1.13, "values_are": "means over the cells", "cells_without_a_result": 0, "barrier_standard_error_eV": 0.12, "barrier_standard_error_is": "from these cells' scatter", "chemical_potentials_against_the_elements_eV": {"Al": -0.63, "As": -0.63, "Ta": -0.98, "Pd": -0.33}, "cells": [{"contact_face": "(110)", "contact_strains_percent": [3.1, 0.2], "area_angstrom2": 45.6, "formula": "Al27As26Pd35Ta8", "electron_barrier_eV": 0.82, "hole_barrier_eV": 1.17, "interface_energy_J_per_m2": 0.39, "k_mesh": [6, 4, 1], "largest_force_eV_per_angstrom": 0.075, "relaxation_settled": true, "thickest_mixed_layer_angstrom": 1.7, "contact_atoms": 43, "contact_atoms_over_3.6_angstrom_from_the_semiconductors": 20, "structure_from_the_learned_potential": {"lattice_angstrom": [[0.0, 5.676, 0.0], [-8.028, 0.0, 0.0], [-3.739, -0.426, 40.074]], "species": ["Pd", "Pd", "Ta", "Ta", "Pd", "Pd", "Pd", "Pd", "Al", "Al", "Pd", "Pd", "As", "As", "Al", "Pd", "As", "As", "Al", "Al", "Al", "Al", "As", "As", "Al", "As", "Al", "As", "Al", "As", "Al", "As", "Al", "As", "Al", "As", "Al", "As", "Al", "As", "Al", "As", "Al", "As", "Al", "As", "Al", "As", "Al", "As", "Al", "As", "As", "As", "Al", "Al", "Al", "Al", "As", "As", "Pd", "Pd", "As", "As", "Pd", "Pd", "Al", "Al", "Pd", "Pd", "Pd", "Pd", "Ta", "Ta", "Pd", "Pd", "Pd", "Pd", "Pd", "Pd", "Pd", "Pd", "Ta", "Ta", "Pd", "Pd", "Pd", "Pd", "Pd", "Pd", "Ta", "Ta", "Pd", "Pd", "Pd", "Pd"], "cartesian_positions_angstrom": [[-2.291, 0.697, -16.054], [-6.31, 3.518, -15.999], [-2.282, 3.564, -15.944], [-6.295, 0.753, -15.904], [-4.253, 2.108, -14.606], [-0.209, 4.961, -14.584], [-0.348, 2.076, -14.565], [-4.358, 4.974, -14.557], [-2.318, 0.553, -13.578], [-6.229, 3.396, -13.461], [-2.22, 3.6, -13.18], [-6.365, 0.903, -12.983], [-4.28, 4.333, -12.082], [-0.073, 4.574, -12.074], [-0.347, 2.128, -12.011], [-3.793, 1.638, -11.904], [-6.1, 1.513, -10.155], [-1.941, 1.459, -10.09], [-4.116, 5.698, -10.011], [-8.001, 5.661, -9.864], [-6.005, 2.809, -8.052], [-2.011, 2.831, -8.038], [-4.01, 4.253, -8.041], [-8.018, 4.191, -7.964], [-4.014, 0.0, -6.021], [-6.021, 1.419, -6.021], [0.0, 0.0, -6.021], [-2.007, 1.419, -6.021], [-2.007, 2.838, -4.014], [-4.014, 4.257, -4.014], [-6.021, 2.838, -4.014], [0.0, 4.257, -4.014], [0.0, 0.0, -2.007], [-2.007, 1.419, -2.007], [-4.014, 0.0, -2.007], [-6.021, 1.419, -2.007], [-6.021, 2.838, 0.0], [0.0, 4.257, 0.0], [-2.007, 2.838, 0.0], [-4.014, 4.257, 0.0], [-4.014, 0.0, 2.007], [-6.021, 1.419, 2.007], [0.0, 0.0, 2.007], [-2.007, 1.419, 2.007], [-2.007, 2.838, 4.014], [-4.014, 4.257, 4.014], [-6.021, 2.838, 4.014], [0.0, 4.257, 4.014], [0.0, 0.0, 6.021], [-2.007, 1.419, 6.021], [-4.014, 0.0, 6.021], [-6.021, 1.419, 6.021], [-4.007, 4.231, 8.013], [-0.012, 4.231, 8.014], [-6.024, 2.846, 8.023], [-2.009, 2.809, 8.05], [-8.033, 5.688, 9.967], [-4.012, 5.688, 9.966], [-6.024, 1.496, 10.068], [-2.01, 1.484, 10.126], [-4.076, 1.769, 11.846], [-7.97, 1.771, 11.848], [-7.955, 4.316, 12.088], [-4.091, 4.318, 12.087], [-2.011, 3.24, 13.076], [-6.025, 5.758, 13.111], [-6.024, 2.779, 13.306], [-2.008, 0.532, 13.389], [-0.041, 4.559, 14.576], [-3.982, 4.557, 14.575], [-4.006, 1.694, 14.583], [-0.019, 1.697, 14.584], [-6.027, 0.292, 15.88], [-2.014, 3.126, 15.897], [-6.026, 3.132, 15.926], [-2.013, 0.29, 15.995], [-4.028, 4.545, 17.294], [-8.025, 1.711, 17.302], [-4.032, 1.71, 17.302], [-8.029, 4.543, 17.296], [-2.014, 3.127, 18.646], [-6.028, 0.286, 18.646], [-6.028, 3.13, 18.639], [-2.014, 0.294, 18.664], [-4.021, 1.707, 20.022], [-8.039, 4.545, 20.026], [-4.019, 4.545, 20.024], [-8.036, 1.706, 20.021], [-2.015, 0.29, 21.406], [-6.027, 3.132, 21.389], [-6.03, 0.279, 21.358], [-2.015, 3.123, 21.38], [-4.007, 4.544, 22.76], [-8.03, 1.716, 22.74], [-4.032, 1.71, 22.749], [-8.054, 4.546, 22.768]]}, "structure_relaxed_in_r2scan": {"lattice_angstrom": [[0.0, 5.676, 0.0], [-8.028, 0.0, 0.0], [-3.76, -0.424, 40.01]], "species": ["Pd", "Pd", "Ta", "Ta", "Pd", "Pd", "Pd", "Pd", "Al", "Al", "Pd", "Pd", "As", "As", "Al", "Pd", "As", "As", "Al", "Al", "Al", "Al", "As", "As", "Al", "As", "Al", "As", "Al", "As", "Al", "As", "Al", "As", "Al", "As", "Al", "As", "Al", "As", "Al", "As", "Al", "As", "Al", "As", "Al", "As", "Al", "As", "Al", "As", "As", "As", "Al", "Al", "Al", "Al", "As", "As", "Pd", "Pd", "As", "As", "Pd", "Pd", "Al", "Al", "Pd", "Pd", "Pd", "Pd", "Ta", "Ta", "Pd", "Pd", "Pd", "Pd", "Pd", "Pd", "Pd", "Pd", "Ta", "Ta", "Pd", "Pd", "Pd", "Pd", "Pd", "Pd", "Ta", "Ta", "Pd", "Pd", "Pd", "Pd"], "cartesian_positions_angstrom": [[-2.265, 0.713, -16.058], [-6.294, 3.526, -15.988], [-2.261, 3.554, -15.911], [-6.274, 0.72, -15.878], [-4.257, 2.12, -14.593], [-0.228, 4.956, -14.558], [-0.306, 2.082, -14.542], [-4.31, 4.98, -14.557], [-2.28, 0.61, -13.601], [-6.245, 3.396, -13.472], [-2.254, 3.597, -13.165], [-6.306, 0.848, -13.016], [-4.402, 4.365, -12.097], [-0.087, 4.559, -12.061], [-0.294, 2.104, -11.999], [-3.717, 1.611, -11.924], [-6.128, 1.472, -10.12], [-1.956, 1.465, -10.075], [-4.12, 5.696, -10.029], [-8.037, 5.663, -9.86], [-6.02, 2.81, -8.066], [-2.026, 2.843, -8.04], [-4.022, 4.262, -8.042], [-8.034, 4.194, -7.956], [-4.014, 0.0, -6.021], [-6.021, 1.419, -6.021], [0.0, 0.0, -6.021], [-2.007, 1.419, -6.021], [-2.007, 2.838, -4.014], [-4.014, 4.257, -4.014], [-6.021, 2.838, -4.014], [0.0, 4.257, -4.014], [0.0, 0.0, -2.007], [-2.007, 1.419, -2.007], [-4.014, 0.0, -2.007], [-6.021, 1.419, -2.007], [-6.021, 2.838, 0.0], [0.0, 4.257, 0.0], [-2.007, 2.838, 0.0], [-4.014, 4.257, 0.0], [-4.014, 0.0, 2.007], [-6.021, 1.419, 2.007], [0.0, 0.0, 2.007], [-2.007, 1.419, 2.007], [-2.007, 2.838, 4.014], [-4.014, 4.257, 4.014], [-6.021, 2.838, 4.014], [0.0, 4.257, 4.014], [0.0, 0.0, 6.021], [-2.007, 1.419, 6.021], [-4.014, 0.0, 6.021], [-6.021, 1.419, 6.021], [-4.007, 4.232, 8.017], [-0.011, 4.232, 8.016], [-6.022, 2.827, 8.055], [-2.009, 2.795, 8.075], [-8.064, 5.644, 10.001], [-3.983, 5.644, 10.003], [-6.025, 1.434, 10.077], [-2.01, 1.471, 10.163], [-4.109, 1.773, 11.84], [-7.94, 1.778, 11.84], [-7.928, 4.306, 12.084], [-4.126, 4.303, 12.084], [-2.012, 3.22, 13.079], [-6.026, 5.76, 13.121], [-6.026, 2.811, 13.343], [-2.012, 0.538, 13.433], [-0.078, 4.587, 14.551], [-3.946, 4.587, 14.55], [-4.009, 1.721, 14.576], [-0.016, 1.721, 14.577], [-6.026, 0.289, 15.864], [-2.011, 3.137, 15.886], [-6.028, 3.167, 15.915], [-2.011, 0.32, 16.017], [-4.025, 4.561, 17.266], [-8.017, 1.728, 17.283], [-4.038, 1.73, 17.282], [-8.028, 4.561, 17.268], [-2.014, 3.143, 18.628], [-6.025, 0.301, 18.626], [-6.025, 3.149, 18.628], [-2.016, 0.317, 18.652], [-4.019, 1.722, 19.999], [-8.036, 4.557, 19.994], [-4.019, 4.561, 19.996], [-8.032, 1.72, 19.995], [-2.013, 0.295, 21.374], [-6.024, 3.139, 21.367], [-6.032, 0.288, 21.319], [-2.006, 3.14, 21.35], [-4.002, 4.549, 22.724], [-8.038, 1.716, 22.707], [-4.016, 1.715, 22.719], [-8.049, 4.548, 22.728]]}}, {"contact_face": "(001)", "contact_strains_percent": [3.1, -2.8], "area_angstrom2": 91.1, "formula": "Al54As50Pd68Ta18", "electron_barrier_eV": 0.78, "hole_barrier_eV": 1.21, "interface_energy_J_per_m2": 0.64, "rough_electron_barriers_at_the_semiconductors_upper_and_lower_faces_from_the_field_in_its_middle_eV": [0.89, 0.68], "k_mesh": [4, 2, 1], "largest_force_eV_per_angstrom": 0.077, "relaxation_settled": true, "thickest_mixed_layer_angstrom": 2.1, "contact_atoms": 86, "contact_atoms_over_3.6_angstrom_from_the_semiconductors": 53, "structure_from_the_learned_potential": {"lattice_angstrom": [[8.028, 0.0, 0.0], [0.0, 11.353, 0.0], [-0.305, 2.165, 40.118]], "species": ["Ta", "Ta", "Ta", "Ta", "Pd", "Ta", "Pd", "Ta", "Pd", "Pd", "Pd", "Pd", "Pd", "Pd", "Pd", "Pd", "Pd", "Pd", "Pd", "Pd", "Pd", "Pd", "Pd", "Pd", "As", "Al", "Al", "Al", "Al", "Al", "As", "As", "Pd", "Al", "As", "As", "As", "As", "Al", "Al", "Al", "Al", "Al", "Al", "Al", "As", "As", "As", "As", "Al", "As", "Al", "As", "Al", "As", "Al", "As", "Al", "As", "Al", "As", "Al", "As", "Al", "As", "Al", "As", "Al", "As", "Al", "As", "Al", "As", "Al", "As", "Al", "As", "Al", "As", "Al", "As", "Al", "As", "Al", "As", "Al", "As", "Al", "As", "Al", "As", "Al", "As", "Al", "As", "Al", "As", "Al", "As", "Al", "As", "Al", "As", "Al", "As", "As", "As", "As", "As", "Al", "Al", "Al", "Al", "Al", "Al", "Al", "As", "As", "Al", "As", "As", "Pd", "Pd", "As", "As", "As", "Al", "Al", "Al", "Al", "Al", "Pd", "Pd", "Pd", "Pd", "Pd", "Pd", "Pd", "Pd", "Pd", "Pd", "Pd", "Pd", "Pd", "Pd", "Pd", "Pd", "Ta", "Pd", "Ta", "Ta", "Ta", "Ta", "Ta", "Pd", "Pd", "Pd", "Pd", "Pd", "Pd", "Pd", "Pd", "Pd", "Pd", "Pd", "Pd", "Pd", "Pd", "Pd", "Pd", "Pd", "Pd", "Ta", "Ta", "Ta", "Ta", "Ta", "Ta", "Pd", "Pd", "Pd", "Pd", "Pd", "Pd", "Pd", "Pd", "Pd", "Pd", "Pd", "Pd"], "cartesian_positions_angstrom": [[4.262, 2.796, -16.085], [4.259, 6.594, -16.086], [0.239, 2.815, -16.061], [0.247, 6.599, -16.069], [2.261, 4.709, -16.089], [4.243, 10.395, -16.037], [6.274, 4.694, -16.078], [0.232, 10.376, -16.025], [6.266, 8.537, -16.014], [2.238, 0.905, -15.998], [2.23, 8.507, -16.008], [6.258, 0.911, -15.994], [6.274, 6.563, -14.153], [2.241, 2.852, -14.12], [4.274, 4.649, -14.15], [2.254, 6.561, -14.097], [6.29, 2.881, -14.097], [4.242, 8.427, -14.099], [0.262, 4.716, -14.092], [0.233, 8.401, -14.029], [4.247, 0.994, -14.012], [0.229, 0.972, -14.006], [2.228, 10.383, -13.979], [6.242, 10.396, -13.962], [2.344, 4.686, -12.487], [2.223, 1.088, -12.437], [6.241, 1.146, -12.429], [6.179, 8.37, -12.365], [6.362, 4.741, -12.378], [2.255, 8.374, -12.332], [0.172, 10.22, -12.1], [4.182, 10.278, -12.097], [4.377, 6.386, -11.986], [7.956, 5.569, -10.337], [1.898, 7.193, -10.112], [6.074, 7.238, -10.097], [2.069, 1.367, -9.998], [6.092, 1.351, -9.985], [0.073, 11.312, -9.889], [4.074, 11.334, -9.87], [3.947, 5.883, -9.733], [6.108, 2.87, -8.035], [1.986, 2.87, -8.034], [1.96, 8.484, -8.017], [5.985, 8.525, -7.996], [0.028, 4.337, -8.128], [4.042, 4.218, -8.012], [8.008, 9.879, -7.96], [3.973, 9.869, -7.965], [0.0, 0.0, -6.021], [6.021, 7.095, -6.021], [0.0, 5.676, -6.021], [6.021, 1.419, -6.021], [4.014, 0.0, -6.021], [2.007, 7.095, -6.021], [4.014, 5.676, -6.021], [2.007, 1.419, -6.021], [2.007, 2.838, -4.014], [0.0, 9.934, -4.014], [2.007, 8.514, -4.014], [0.0, 4.257, -4.014], [6.021, 2.838, -4.014], [4.014, 9.934, -4.014], [6.021, 8.514, -4.014], [4.014, 4.257, -4.014], [4.014, 5.676, -2.007], [2.007, 1.419, -2.007], [4.014, 0.0, -2.007], [2.007, 7.095, -2.007], [8.028, 5.676, -2.007], [6.021, 1.419, -2.007], [8.028, 0.0, -2.007], [6.021, 7.095, -2.007], [6.021, 8.514, 0.0], [4.014, 4.257, 0.0], [6.021, 2.838, 0.0], [4.014, 9.934, 0.0], [2.007, 8.514, 0.0], [0.0, 4.257, 0.0], [2.007, 2.838, 0.0], [0.0, 9.934, 0.0], [0.0, 0.0, 2.007], [6.021, 7.095, 2.007], [0.0, 5.676, 2.007], [6.021, 1.419, 2.007], [4.014, 0.0, 2.007], [2.007, 7.095, 2.007], [4.014, 5.676, 2.007], [2.007, 1.419, 2.007], [2.007, 2.838, 4.014], [0.0, 9.934, 4.014], [2.007, 8.514, 4.014], [0.0, 4.257, 4.014], [6.021, 2.838, 4.014], [4.014, 9.934, 4.014], [6.021, 8.514, 4.014], [4.014, 4.257, 4.014], [4.014, 5.676, 6.021], [2.007, 1.419, 6.021], [4.014, 0.0, 6.021], [2.007, 7.095, 6.021], [0.0, 5.676, 6.021], [6.021, 1.419, 6.021], [0.0, 0.0, 6.021], [6.021, 7.095, 6.021], [8.015, 4.195, 7.988], [4.005, 9.906, 8.013], [4.022, 4.208, 8.008], [8.015, 10.009, 8.087], [1.948, 8.561, 8.008], [2.006, 2.836, 8.016], [6.053, 8.549, 8.022], [6.018, 2.777, 8.057], [4.172, 0.34, 9.605], [3.998, 5.689, 9.932], [8.016, 5.624, 9.939], [1.967, 7.073, 9.955], [6.035, 7.071, 10.001], [7.956, 11.286, 10.237], [1.971, 1.521, 10.158], [6.116, 1.667, 10.246], [0.132, 9.292, 11.773], [4.013, 0.973, 11.911], [7.981, 4.684, 12.218], [3.972, 4.848, 12.248], [5.951, 10.476, 12.364], [2.031, 2.884, 12.354], [1.907, 7.072, 12.402], [2.0, 10.73, 12.446], [5.996, 7.011, 12.452], [5.902, 1.277, 13.945], [1.938, 4.983, 13.92], [5.992, 4.937, 13.931], [3.955, 6.943, 13.994], [7.969, 6.92, 13.999], [7.933, 2.866, 14.039], [7.882, 10.87, 14.084], [4.012, 2.974, 14.056], [1.915, 8.845, 14.099], [3.991, 10.659, 14.163], [2.001, 1.17, 14.155], [5.98, 8.819, 14.149], [5.969, 3.01, 15.973], [1.955, 3.157, 15.999], [1.945, 6.85, 15.973], [5.961, 6.831, 15.968], [5.96, 10.794, 16.041], [7.951, 4.955, 15.987], [1.92, 10.641, 16.074], [3.975, 4.986, 16.006], [7.956, 8.781, 16.053], [3.951, 8.754, 16.07], [8.03, 1.21, 16.156], [3.887, 1.202, 16.156], [3.948, 10.648, 18.055], [3.964, 6.859, 18.004], [3.953, 3.114, 18.028], [7.963, 10.65, 18.066], [7.958, 6.862, 17.98], [7.971, 3.114, 18.033], [5.957, 1.217, 18.117], [5.96, 8.765, 18.029], [5.962, 4.969, 18.03], [1.946, 1.218, 18.085], [1.944, 8.736, 18.068], [1.947, 4.997, 18.058], [3.939, 1.203, 20.064], [3.959, 8.758, 20.05], [3.955, 4.981, 20.05], [7.972, 1.209, 20.067], [7.956, 8.75, 20.049], [7.961, 4.986, 20.049], [1.942, 3.101, 20.067], [1.942, 10.656, 20.069], [1.942, 6.867, 20.052], [5.958, 3.094, 20.064], [5.955, 10.661, 20.066], [5.961, 6.869, 20.041], [1.942, 1.2, 22.061], [1.948, 8.779, 22.033], [1.945, 4.964, 22.044], [5.957, 1.205, 22.05], [5.96, 8.779, 22.045], [5.961, 4.963, 22.04], [3.95, 3.079, 22.091], [3.951, 10.667, 22.097], [3.958, 6.868, 22.061], [7.963, 3.083, 22.105], [7.963, 10.665, 22.088], [7.969, 6.87, 22.068]]}, "structure_relaxed_in_r2scan": {"lattice_angstrom": [[8.028, 0.0, 0.0], [0.0, 11.353, 0.0], [-0.326, 2.163, 40.14]], "species": ["Ta", "Ta", "Ta", "Ta", "Pd", "Ta", "Pd", "Ta", "Pd", "Pd", "Pd", "Pd", "Pd", "Pd", "Pd", "Pd", "Pd", "Pd", "Pd", "Pd", "Pd", "Pd", "Pd", "Pd", "As", "Al", "Al", "Al", "Al", "Al", "As", "As", "Pd", "Al", "As", "As", "As", "As", "Al", "Al", "Al", "Al", "Al", "Al", "Al", "As", "As", "As", "As", "Al", "As", "Al", "As", "Al", "As", "Al", "As", "Al", "As", "Al", "As", "Al", "As", "Al", "As", "Al", "As", "Al", "As", "Al", "As", "Al", "As", "Al", "As", "Al", "As", "Al", "As", "Al", "As", "Al", "As", "Al", "As", "Al", "As", "Al", "As", "Al", "As", "Al", "As", "Al", "As", "Al", "As", "Al", "As", "Al", "As", "Al", "As", "Al", "As", "As", "As", "As", "As", "Al", "Al", "Al", "Al", "Al", "Al", "Al", "As", "As", "Al", "As", "As", "Pd", "Pd", "As", "As", "As", "Al", "Al", "Al", "Al", "Al", "Pd", "Pd", "Pd", "Pd", "Pd", "Pd", "Pd", "Pd", "Pd", "Pd", "Pd", "Pd", "Pd", "Pd", "Pd", "Pd", "Ta", "Pd", "Ta", "Ta", "Ta", "Ta", "Ta", "Pd", "Pd", "Pd", "Pd", "Pd", "Pd", "Pd", "Pd", "Pd", "Pd", "Pd", "Pd", "Pd", "Pd", "Pd", "Pd", "Pd", "Pd", "Ta", "Ta", "Ta", "Ta", "Ta", "Ta", "Pd", "Pd", "Pd", "Pd", "Pd", "Pd", "Pd", "Pd", "Pd", "Pd", "Pd", "Pd"], "cartesian_positions_angstrom": [[4.287, 2.795, -16.082], [4.289, 6.611, -16.093], [0.26, 2.803, -16.074], [0.262, 6.613, -16.066], [2.285, 4.72, -16.098], [4.259, 10.386, -16.063], [6.301, 4.708, -16.073], [0.252, 10.384, -16.059], [6.283, 8.531, -16.032], [2.258, 0.91, -16.009], [2.251, 8.502, -16.016], [6.273, 0.904, -16.024], [6.316, 6.579, -14.118], [2.278, 2.857, -14.116], [4.295, 4.696, -14.175], [2.27, 6.569, -14.073], [6.296, 2.869, -14.106], [4.267, 8.437, -14.094], [0.303, 4.71, -14.132], [0.252, 8.434, -14.043], [4.265, 0.96, -14.009], [0.244, 0.962, -14.009], [2.242, 10.384, -13.979], [6.264, 10.399, -13.977], [2.397, 4.678, -12.481], [2.228, 1.111, -12.45], [6.258, 1.162, -12.436], [6.208, 8.392, -12.345], [6.453, 4.685, -12.407], [2.225, 8.366, -12.312], [0.167, 10.204, -12.088], [4.168, 10.235, -12.095], [4.446, 6.348, -12.01], [7.852, 5.567, -10.282], [1.825, 7.175, -10.097], [6.02, 7.252, -10.082], [2.07, 1.362, -9.997], [6.086, 1.341, -9.979], [0.071, 11.307, -9.887], [4.072, 11.315, -9.88], [3.873, 5.86, -9.791], [6.091, 2.863, -8.045], [1.986, 2.865, -8.046], [1.94, 8.479, -8.031], [5.965, 8.532, -8.002], [0.016, 4.322, -8.103], [4.029, 4.227, -8.022], [7.995, 9.88, -7.947], [3.954, 9.871, -7.954], [0.0, 0.0, -6.021], [6.021, 7.095, -6.021], [0.0, 5.676, -6.021], [6.021, 1.419, -6.021], [4.014, 0.0, -6.021], [2.007, 7.095, -6.021], [4.014, 5.676, -6.021], [2.007, 1.419, -6.021], [2.007, 2.838, -4.014], [0.0, 9.934, -4.014], [2.007, 8.514, -4.014], [0.0, 4.257, -4.014], [6.021, 2.838, -4.014], [4.014, 9.934, -4.014], [6.021, 8.514, -4.014], [4.014, 4.257, -4.014], [4.014, 5.676, -2.007], [2.007, 1.419, -2.007], [4.014, 0.0, -2.007], [2.007, 7.095, -2.007], [8.028, 5.676, -2.007], [6.021, 1.419, -2.007], [8.028, 0.0, -2.007], [6.021, 7.095, -2.007], [6.021, 8.514, 0.0], [4.014, 4.257, 0.0], [6.021, 2.838, 0.0], [4.014, 9.934, 0.0], [2.007, 8.514, 0.0], [0.0, 4.257, 0.0], [2.007, 2.838, 0.0], [0.0, 9.934, 0.0], [0.0, 0.0, 2.007], [6.021, 7.095, 2.007], [0.0, 5.676, 2.007], [6.021, 1.419, 2.007], [4.014, 0.0, 2.007], [2.007, 7.095, 2.007], [4.014, 5.676, 2.007], [2.007, 1.419, 2.007], [2.007, 2.838, 4.014], [0.0, 9.934, 4.014], [2.007, 8.514, 4.014], [0.0, 4.257, 4.014], [6.021, 2.838, 4.014], [4.014, 9.934, 4.014], [6.021, 8.514, 4.014], [4.014, 4.257, 4.014], [4.014, 5.676, 6.021], [2.007, 1.419, 6.021], [4.014, 0.0, 6.021], [2.007, 7.095, 6.021], [0.0, 5.676, 6.021], [6.021, 1.419, 6.021], [0.0, 0.0, 6.021], [6.021, 7.095, 6.021], [8.029, 4.2, 7.974], [4.004, 9.912, 8.021], [4.046, 4.208, 7.997], [8.022, 10.01, 8.059], [1.948, 8.563, 8.018], [2.027, 2.842, 8.025], [6.061, 8.556, 8.031], [6.044, 2.773, 8.076], [4.168, 0.321, 9.652], [3.994, 5.683, 9.934], [8.024, 5.632, 9.931], [1.971, 7.072, 9.939], [6.033, 7.071, 9.986], [7.999, 11.244, 10.229], [1.957, 1.536, 10.152], [6.141, 1.617, 10.218], [0.128, 9.259, 11.787], [3.959, 1.031, 11.932], [7.977, 4.67, 12.192], [3.99, 4.807, 12.235], [5.994, 10.479, 12.359], [2.008, 2.937, 12.33], [1.916, 7.021, 12.404], [1.982, 10.714, 12.422], [5.992, 6.989, 12.453], [5.914, 1.287, 13.927], [1.933, 4.964, 13.986], [5.993, 4.923, 13.999], [3.96, 6.908, 13.998], [7.972, 6.913, 13.999], [7.919, 2.888, 14.06], [7.883, 10.82, 14.125], [3.995, 2.965, 14.091], [1.936, 8.83, 14.07], [3.986, 10.689, 14.139], [1.964, 1.182, 14.11], [5.972, 8.81, 14.124], [5.965, 2.993, 15.998], [1.942, 3.145, 16.021], [1.951, 6.857, 16.002], [5.958, 6.846, 15.986], [5.936, 10.789, 16.044], [7.94, 4.964, 16.021], [1.914, 10.644, 16.057], [3.982, 4.973, 16.037], [7.961, 8.751, 16.058], [3.94, 8.749, 16.058], [8.028, 1.21, 16.155], [3.872, 1.198, 16.146], [3.94, 10.641, 18.056], [3.963, 6.857, 18.016], [3.949, 3.105, 18.035], [7.953, 10.643, 18.058], [7.953, 6.859, 17.999], [7.966, 3.112, 18.042], [5.951, 1.203, 18.115], [5.954, 8.763, 18.028], [5.958, 4.97, 18.04], [1.94, 1.21, 18.074], [1.937, 8.742, 18.066], [1.945, 4.99, 18.068], [3.934, 1.2, 20.069], [3.953, 8.756, 20.062], [3.957, 4.977, 20.074], [7.972, 1.2, 20.069], [7.956, 8.749, 20.068], [7.96, 4.987, 20.074], [1.941, 3.102, 20.084], [1.936, 10.646, 20.075], [1.945, 6.864, 20.059], [5.959, 3.093, 20.068], [5.955, 10.652, 20.071], [5.959, 6.873, 20.058], [1.935, 1.195, 22.082], [1.944, 8.776, 22.056], [1.943, 4.967, 22.067], [5.952, 1.199, 22.063], [5.955, 8.777, 22.064], [5.958, 4.966, 22.065], [3.942, 3.076, 22.105], [3.943, 10.666, 22.105], [3.956, 6.868, 22.078], [7.963, 3.078, 22.11], [7.96, 10.665, 22.103], [7.966, 6.874, 22.09]]}}, {"contact_face": "(100)", "contact_strains_percent": [0.2, -2.8], "area_angstrom2": 91.1, "formula": "Al52As52Pd63Ta18", "electron_barrier_eV": 1.19, "hole_barrier_eV": 0.81, "interface_energy_J_per_m2": 0.7, "rough_electron_barriers_at_the_semiconductors_upper_and_lower_faces_from_the_field_in_its_middle_eV": [1.45, 0.92], "k_mesh": [4, 2, 1], "largest_force_eV_per_angstrom": 0.07, "relaxation_settled": true, "thickest_mixed_layer_angstrom": 2.0, "contact_atoms": 81, "contact_atoms_over_3.6_angstrom_from_the_semiconductors": 39, "structure_from_the_learned_potential": {"lattice_angstrom": [[8.028, 0.0, 0.0], [0.0, 11.353, 0.0], [-4.03, 3.74, 39.512]], "species": ["Pd", "Pd", "Ta", "Pd", "Pd", "Ta", "Pd", "Pd", "Pd", "Pd", "Pd", "Ta", "Al", "Ta", "Ta", "Pd", "Pd", "Pd", "Pd", "Pd", "Pd", "Pd", "Pd", "Al", "Al", "As", "As", "As", "As", "Al", "Pd", "As", "As", "Al", "Al", "As", "Al", "Al", "As", "Al", "Al", "Al", "Al", "As", "As", "As", "As", "Al", "As", "Al", "As", "Al", "As", "Al", "As", "Al", "As", "Al", "As", "Al", "As", "Al", "As", "Al", "As", "Al", "As", "Al", "As", "Al", "As", "Al", "As", "Al", "As", "Al", "As", "Al", "As", "Al", "As", "Al", "As", "Al", "As", "Al", "As", "Al", "As", "Al", "As", "Al", "As", "Al", "As", "Al", "As", "Al", "As", "Al", "As", "Al", "As", "As", "As", "As", "As", "Al", "Al", "Al", "Al", "Al", "Al", "As", "Al", "Al", "As", "As", "As", "Pd", "As", "As", "As", "Al", "As", "Al", "Pd", "Pd", "Pd", "Pd", "Pd", "Pd", "Pd", "Pd", "Al", "Ta", "Al", "Ta", "Pd", "Pd", "Pd", "Pd", "Pd", "Pd", "Ta", "Pd", "Ta", "Pd", "Pd", "Ta", "Ta", "Ta", "Pd", "Pd", "Pd", "Pd", "Pd", "Pd", "Pd", "Pd", "Pd", "Ta", "Ta", "Ta", "Pd", "Pd", "Pd", "Pd", "Pd", "Pd", "Pd", "Pd", "Pd", "Ta", "Ta", "Ta", "Pd", "Pd", "Pd", "Pd", "Pd", "Pd", "Pd", "Pd", "Pd"], "cartesian_positions_angstrom": [[0.07, 1.879, -16.035], [3.965, 1.879, -16.035], [2.017, 3.724, -15.879], [6.032, 11.385, -15.894], [6.032, 3.736, -15.873], [2.018, 11.384, -15.878], [3.959, 9.475, -15.778], [0.076, 9.474, -15.778], [3.965, 5.623, -15.764], [0.07, 5.624, -15.763], [6.032, 7.564, -15.709], [2.017, 7.553, -15.708], [6.036, 1.913, -14.007], [6.031, 9.656, -13.958], [6.032, 5.473, -13.926], [3.958, 0.337, -13.908], [0.082, 0.334, -13.908], [3.798, 3.35, -13.87], [0.235, 3.352, -13.87], [4.096, 7.551, -13.686], [7.964, 7.55, -13.683], [2.019, 5.568, -13.681], [2.017, 9.632, -13.685], [2.017, 1.775, -12.931], [2.016, 7.658, -12.226], [4.127, 5.157, -12.223], [7.938, 5.156, -12.222], [7.923, 9.878, -12.178], [4.138, 9.879, -12.18], [6.03, 7.699, -12.042], [6.03, 3.34, -12.005], [2.01, 1.408, -10.328], [6.024, 1.503, -10.251], [4.044, 11.4, -10.108], [8.001, 11.4, -10.108], [2.013, 7.139, -9.856], [0.029, 5.719, -9.816], [3.996, 5.719, -9.816], [6.027, 7.084, -9.743], [2.01, 2.725, -8.146], [6.023, 2.722, -8.106], [2.009, 8.625, -7.945], [6.022, 8.647, -7.908], [0.004, 10.011, -8.058], [4.012, 10.011, -8.058], [0.012, 4.145, -7.995], [4.01, 4.146, -7.995], [0.0, 0.0, -6.021], [6.021, 7.095, -6.021], [0.0, 5.676, -6.021], [6.021, 1.419, -6.021], [4.014, 0.0, -6.021], [2.007, 7.095, -6.021], [4.014, 5.676, -6.021], [2.007, 1.419, -6.021], [2.007, 2.838, -4.014], [0.0, 9.934, -4.014], [2.007, 8.514, -4.014], [0.0, 4.257, -4.014], [6.021, 2.838, -4.014], [4.014, 9.934, -4.014], [6.021, 8.514, -4.014], [4.014, 4.257, -4.014], [4.014, 5.676, -2.007], [2.007, 1.419, -2.007], [4.014, 0.0, -2.007], [2.007, 7.095, -2.007], [8.028, 5.676, -2.007], [6.021, 1.419, -2.007], [8.028, 0.0, -2.007], [6.021, 7.095, -2.007], [6.021, 8.514, 0.0], [4.014, 4.257, 0.0], [6.021, 2.838, 0.0], [4.014, 9.934, 0.0], [2.007, 8.514, 0.0], [0.0, 4.257, 0.0], [2.007, 2.838, 0.0], [0.0, 9.934, 0.0], [0.0, 0.0, 2.007], [6.021, 7.095, 2.007], [0.0, 5.676, 2.007], [6.021, 1.419, 2.007], [4.014, 0.0, 2.007], [2.007, 7.095, 2.007], [4.014, 5.676, 2.007], [2.007, 1.419, 2.007], [2.007, 2.838, 4.014], [0.0, 9.934, 4.014], [2.007, 8.514, 4.014], [0.0, 4.257, 4.014], [6.021, 2.838, 4.014], [4.014, 9.934, 4.014], [6.021, 8.514, 4.014], [4.014, 4.257, 4.014], [4.014, 5.676, 6.021], [2.007, 1.419, 6.021], [4.014, 0.0, 6.021], [2.007, 7.095, 6.021], [0.0, 5.676, 6.021], [6.021, 1.419, 6.021], [0.0, 0.0, 6.021], [6.021, 7.095, 6.021], [0.014, 4.175, 8.018], [3.997, 4.175, 8.017], [0.019, 9.988, 8.03], [3.987, 9.988, 8.03], [6.017, 8.653, 7.931], [2.003, 8.537, 7.997], [2.006, 2.721, 8.114], [6.019, 2.77, 8.145], [3.901, 5.871, 9.757], [0.103, 5.87, 9.758], [6.017, 7.11, 9.775], [3.981, 11.324, 10.11], [0.031, 11.323, 10.11], [2.003, 7.34, 10.061], [6.021, 1.35, 10.263], [2.006, 1.448, 10.254], [2.006, 3.36, 11.907], [3.948, 9.733, 12.146], [0.062, 9.731, 12.145], [3.903, 5.184, 12.147], [6.023, 7.651, 12.107], [0.107, 5.187, 12.15], [6.025, 1.72, 12.804], [6.019, 5.523, 13.588], [3.939, 7.484, 13.582], [0.072, 7.485, 13.584], [6.019, 9.607, 13.633], [4.26, 3.325, 13.744], [7.781, 3.323, 13.745], [7.953, 0.295, 13.742], [4.094, 0.297, 13.742], [2.004, 9.464, 13.796], [2.007, 5.458, 13.863], [2.009, 1.931, 13.905], [6.017, 7.514, 15.553], [2.005, 7.515, 15.623], [4.081, 5.588, 15.658], [7.952, 5.589, 15.658], [4.056, 9.431, 15.631], [7.976, 9.431, 15.633], [2.003, 11.305, 15.698], [6.016, 11.355, 15.706], [2.002, 3.719, 15.769], [6.018, 3.675, 15.766], [7.977, 1.831, 15.891], [4.053, 1.833, 15.892], [2.003, 9.418, 17.64], [2.001, 1.772, 17.771], [2.002, 5.662, 17.656], [0.01, 7.529, 17.638], [0.008, 11.251, 17.731], [0.014, 3.751, 17.751], [6.016, 9.389, 17.609], [6.017, 1.818, 17.789], [6.017, 5.651, 17.665], [3.994, 7.529, 17.638], [3.996, 11.252, 17.73], [3.99, 3.753, 17.751], [6.016, 11.26, 19.714], [6.015, 3.722, 19.682], [6.016, 7.55, 19.66], [4.042, 9.409, 19.689], [4.022, 1.793, 19.715], [4.018, 5.654, 19.663], [2.002, 11.259, 19.738], [2.003, 3.714, 19.688], [2.002, 7.554, 19.642], [7.988, 9.409, 19.69], [8.009, 1.793, 19.716], [8.012, 5.654, 19.663], [2.001, 1.821, 21.724], [2.0, 5.633, 21.565], [2.001, 9.408, 21.731], [0.02, 11.281, 21.756], [0.004, 3.694, 21.63], [0.016, 7.553, 21.638], [6.016, 1.799, 21.725], [6.016, 5.632, 21.58], [6.016, 9.426, 21.736], [3.981, 11.282, 21.757], [3.998, 3.694, 21.631], [3.985, 7.554, 21.639]]}, "structure_relaxed_in_r2scan": {"lattice_angstrom": [[8.028, 0.0, 0.0], [0.0, 11.353, 0.0], [-4.029, 3.76, 39.481]], "species": ["Pd", "Pd", "Ta", "Pd", "Pd", "Ta", "Pd", "Pd", "Pd", "Pd", "Pd", "Ta", "Al", "Ta", "Ta", "Pd", "Pd", "Pd", "Pd", "Pd", "Pd", "Pd", "Pd", "Al", "Al", "As", "As", "As", "As", "Al", "Pd", "As", "As", "Al", "Al", "As", "Al", "Al", "As", "Al", "Al", "Al", "Al", "As", "As", "As", "As", "Al", "As", "Al", "As", "Al", "As", "Al", "As", "Al", "As", "Al", "As", "Al", "As", "Al", "As", "Al", "As", "Al", "As", "Al", "As", "Al", "As", "Al", "As", "Al", "As", "Al", "As", "Al", "As", "Al", "As", "Al", "As", "Al", "As", "Al", "As", "Al", "As", "Al", "As", "Al", "As", "Al", "As", "Al", "As", "Al", "As", "Al", "As", "Al", "As", "As", "As", "As", "As", "Al", "Al", "Al", "Al", "Al", "Al", "As", "Al", "Al", "As", "As", "As", "Pd", "As", "As", "As", "Al", "As", "Al", "Pd", "Pd", "Pd", "Pd", "Pd", "Pd", "Pd", "Pd", "Al", "Ta", "Al", "Ta", "Pd", "Pd", "Pd", "Pd", "Pd", "Pd", "Ta", "Pd", "Ta", "Pd", "Pd", "Ta", "Ta", "Ta", "Pd", "Pd", "Pd", "Pd", "Pd", "Pd", "Pd", "Pd", "Pd", "Ta", "Ta", "Ta", "Pd", "Pd", "Pd", "Pd", "Pd", "Pd", "Pd", "Pd", "Pd", "Ta", "Ta", "Ta", "Pd", "Pd", "Pd", "Pd", "Pd", "Pd", "Pd", "Pd", "Pd"], "cartesian_positions_angstrom": [[0.085, 1.86, -15.991], [3.955, 1.86, -15.991], [2.02, 3.675, -15.825], [6.033, 11.395, -15.889], [6.033, 3.7, -15.874], [2.02, 11.412, -15.844], [3.975, 9.459, -15.772], [0.063, 9.459, -15.773], [3.974, 5.609, -15.762], [0.065, 5.609, -15.762], [6.033, 7.558, -15.695], [2.019, 7.53, -15.718], [6.033, 1.858, -13.983], [6.033, 9.682, -13.98], [6.033, 5.452, -13.963], [3.956, 0.293, -13.884], [0.083, 0.293, -13.885], [3.861, 3.381, -13.872], [0.176, 3.381, -13.873], [4.089, 7.537, -13.662], [7.974, 7.537, -13.66], [2.019, 5.548, -13.71], [2.019, 9.609, -13.731], [2.019, 1.811, -13.032], [2.018, 7.662, -12.211], [4.144, 5.182, -12.218], [7.921, 5.181, -12.217], [7.933, 9.838, -12.154], [4.132, 9.837, -12.153], [6.031, 7.731, -12.024], [6.032, 3.318, -11.98], [2.014, 1.434, -10.362], [6.028, 1.488, -10.266], [4.032, 11.406, -10.114], [8.024, 11.406, -10.114], [2.015, 7.135, -9.848], [0.028, 5.724, -9.81], [4.002, 5.724, -9.81], [6.029, 7.088, -9.732], [2.011, 2.715, -8.159], [6.025, 2.719, -8.119], [2.011, 8.626, -7.946], [6.024, 8.654, -7.911], [0.01, 10.021, -8.059], [4.012, 10.021, -8.06], [0.011, 4.141, -7.996], [4.011, 4.141, -7.996], [0.0, 0.0, -6.021], [6.021, 7.095, -6.021], [0.0, 5.676, -6.021], [6.021, 1.419, -6.021], [4.014, 0.0, -6.021], [2.007, 7.095, -6.021], [4.014, 5.676, -6.021], [2.007, 1.419, -6.021], [2.007, 2.838, -4.014], [0.0, 9.934, -4.014], [2.007, 8.514, -4.014], [0.0, 4.257, -4.014], [6.021, 2.838, -4.014], [4.014, 9.934, -4.014], [6.021, 8.514, -4.014], [4.014, 4.257, -4.014], [4.014, 5.676, -2.007], [2.007, 1.419, -2.007], [4.014, 0.0, -2.007], [2.007, 7.095, -2.007], [8.028, 5.676, -2.007], [6.021, 1.419, -2.007], [8.028, 0.0, -2.007], [6.021, 7.095, -2.007], [6.021, 8.514, 0.0], [4.014, 4.257, 0.0], [6.021, 2.838, 0.0], [4.014, 9.934, 0.0], [2.007, 8.514, 0.0], [0.0, 4.257, 0.0], [2.007, 2.838, 0.0], [0.0, 9.934, 0.0], [0.0, 0.0, 2.007], [6.021, 7.095, 2.007], [0.0, 5.676, 2.007], [6.021, 1.419, 2.007], [4.014, 0.0, 2.007], [2.007, 7.095, 2.007], [4.014, 5.676, 2.007], [2.007, 1.419, 2.007], [2.007, 2.838, 4.014], [0.0, 9.934, 4.014], [2.007, 8.514, 4.014], [0.0, 4.257, 4.014], [6.021, 2.838, 4.014], [4.014, 9.934, 4.014], [6.021, 8.514, 4.014], [4.014, 4.257, 4.014], [4.014, 5.676, 6.021], [2.007, 1.419, 6.021], [4.014, 0.0, 6.021], [2.007, 7.095, 6.021], [0.0, 5.676, 6.021], [6.021, 1.419, 6.021], [0.0, 0.0, 6.021], [6.021, 7.095, 6.021], [0.015, 4.167, 8.023], [3.999, 4.167, 8.023], [0.024, 9.997, 8.042], [3.989, 9.997, 8.041], [6.02, 8.659, 7.932], [2.006, 8.539, 7.998], [2.007, 2.718, 8.123], [6.021, 2.759, 8.154], [3.902, 5.872, 9.75], [0.11, 5.872, 9.75], [6.02, 7.09, 9.754], [4.002, 11.331, 10.132], [0.014, 11.332, 10.132], [2.006, 7.336, 10.055], [6.021, 1.379, 10.299], [2.008, 1.425, 10.265], [2.006, 3.321, 11.912], [3.921, 9.678, 12.141], [0.091, 9.677, 12.14], [3.893, 5.221, 12.166], [6.02, 7.724, 12.052], [0.119, 5.223, 12.167], [6.02, 1.8, 12.863], [6.02, 5.495, 13.616], [4.017, 7.477, 13.591], [-0.005, 7.477, 13.592], [6.02, 9.613, 13.644], [4.202, 3.363, 13.752], [7.838, 3.363, 13.752], [7.915, 0.278, 13.703], [4.127, 0.278, 13.704], [2.006, 9.453, 13.77], [2.006, 5.486, 13.877], [2.007, 1.867, 13.905], [6.019, 7.516, 15.565], [2.006, 7.54, 15.602], [4.074, 5.588, 15.67], [7.965, 5.589, 15.67], [4.074, 9.423, 15.624], [7.965, 9.423, 15.624], [2.006, 11.285, 15.671], [6.02, 11.373, 15.663], [2.006, 3.71, 15.774], [6.02, 3.633, 15.715], [7.976, 1.822, 15.85], [4.063, 1.822, 15.85], [2.006, 9.421, 17.61], [2.006, 1.763, 17.722], [2.005, 5.653, 17.628], [0.021, 7.526, 17.631], [0.018, 11.254, 17.715], [0.008, 3.743, 17.731], [6.019, 9.398, 17.618], [6.019, 1.805, 17.794], [6.019, 5.646, 17.652], [3.989, 7.526, 17.631], [3.992, 11.254, 17.715], [4.003, 3.743, 17.731], [6.019, 11.264, 19.703], [6.019, 3.723, 19.661], [6.019, 7.548, 19.634], [4.057, 9.408, 19.681], [4.022, 1.792, 19.709], [4.011, 5.651, 19.644], [2.005, 11.252, 19.716], [2.005, 3.708, 19.671], [2.005, 7.568, 19.64], [7.98, 9.408, 19.681], [8.015, 1.792, 19.709], [8.027, 5.652, 19.644], [2.005, 1.839, 21.698], [2.005, 5.631, 21.543], [2.005, 9.402, 21.718], [0.023, 11.283, 21.746], [-0.003, 3.702, 21.616], [0.016, 7.551, 21.628], [6.018, 1.806, 21.716], [6.019, 5.643, 21.549], [6.018, 9.416, 21.731], [3.986, 11.283, 21.746], [4.012, 3.702, 21.616], [3.993, 7.55, 21.628]]}}, {"contact_face": "(001)", "contact_strains_percent": [3.1, -2.8], "area_angstrom2": 91.1, "formula": "Al56As55Pd70Ta18", "electron_barrier_eV": 0.65, "hole_barrier_eV": 1.35, "interface_energy_J_per_m2": 0.64, "k_mesh": [6, 2, 1], "largest_force_eV_per_angstrom": 0.062, "relaxation_settled": true, "thickest_mixed_layer_angstrom": 0.7, "contact_atoms": 88, "contact_atoms_over_3.6_angstrom_from_the_semiconductors": 54, "structure_from_the_learned_potential": {"lattice_angstrom": [[0.0, 5.676, 0.0], [-16.055, 0.0, 0.0], [0.148, 0.061, 41.977]], "species": ["Ta", "Ta", "Ta", "Pd", "Ta", "Ta", "Pd", "Ta", "Pd", "Pd", "Pd", "Pd", "Pd", "Pd", "Pd", "Pd", "Pd", "Pd", "Pd", "Pd", "Pd", "Pd", "Pd", "Pd", "Al", "As", "Al", "As", "Al", "Al", "As", "Pd", "Pd", "Al", "Al", "Al", "As", "As", "As", "Al", "As", "As", "As", "As", "Al", "Al", "As", "Al", "Al", "Al", "Al", "Al", "Al", "As", "As", "As", "As", "Al", "As", "Al", "As", "Al", "As", "Al", "As", "Al", "As", "Al", "As", "Al", "As", "Al", "As", "Al", "As", "Al", "As", "Al", "As", "Al", "As", "Al", "As", "Al", "As", "Al", "As", "Al", "As", "Al", "As", "Al", "As", "Al", "As", "Al", "As", "Al", "As", "Al", "As", "Al", "As", "Al", "As", "Al", "As", "Al", "As", "Al", "As", "Al", "As", "As", "As", "As", "As", "Al", "Al", "Al", "Al", "Al", "Al", "As", "Al", "As", "Al", "As", "As", "Pd", "Pd", "As", "As", "As", "Al", "Al", "As", "Al", "Al", "Pd", "Pd", "Pd", "Pd", "Pd", "Pd", "Pd", "Pd", "Pd", "Pd", "Pd", "Pd", "Pd", "Pd", "Pd", "Pd", "Pd", "Ta", "Ta", "Pd", "Ta", "Ta", "Ta", "Ta", "Pd", "Pd", "Pd", "Pd", "Pd", "Pd", "Pd", "Pd", "Pd", "Pd", "Pd", "Pd", "Pd", "Pd", "Pd", "Pd", "Pd", "Pd", "Ta", "Ta", "Ta", "Ta", "Ta", "Ta", "Pd", "Pd", "Pd", "Pd", "Pd", "Pd", "Pd", "Pd", "Pd", "Pd", "Pd", "Pd"], "cartesian_positions_angstrom": [[-9.671, 1.768, -17.991], [-15.034, 1.792, -17.946], [-1.654, 4.597, -17.96], [-1.662, 1.78, -17.992], [-4.336, 1.794, -17.976], [-6.991, 4.585, -17.963], [-6.988, 1.758, -17.977], [-12.361, 4.589, -17.874], [-9.69, 4.578, -17.888], [-4.335, 4.623, -17.896], [-12.367, 1.777, -17.83], [-15.005, 4.611, -17.819], [-8.306, 0.324, -16.037], [-0.337, 0.396, -16.021], [-8.312, 3.168, -16.022], [-3.007, 0.39, -16.031], [-0.342, 3.15, -15.981], [-3.004, 3.165, -15.999], [-10.998, 0.325, -15.948], [-5.676, 3.193, -15.97], [-5.676, 0.379, -15.967], [-11.015, 3.205, -15.863], [-13.708, 0.391, -15.801], [-13.706, 3.18, -15.774], [-4.301, 4.666, -14.463], [-1.714, 1.693, -14.36], [-15.24, 4.647, -14.373], [-7.025, 1.759, -14.324], [-9.396, 4.593, -14.274], [-12.314, 4.693, -14.218], [-12.304, 1.755, -14.094], [-9.664, 1.695, -13.908], [-1.737, 4.687, -13.795], [-6.214, 2.836, -12.156], [-13.788, 2.746, -12.081], [-1.947, 2.765, -12.097], [-4.045, 4.15, -12.088], [-8.108, 4.418, -12.079], [-15.9, 4.154, -12.023], [-9.99, 2.858, -11.842], [-11.959, 4.329, -11.842], [-6.039, 1.439, -10.113], [-1.997, 1.342, -10.104], [-14.049, 1.417, -10.035], [-4.056, 5.662, -10.102], [-16.01, 5.645, -10.047], [-10.027, 1.417, -9.909], [-8.035, 5.707, -10.005], [-12.042, 5.748, -9.892], [-2.018, 2.806, -8.062], [-6.004, 2.824, -8.045], [-14.064, 2.843, -8.012], [-10.011, 2.88, -7.962], [-4.01, 4.259, -8.073], [-0.015, 4.244, -8.042], [-7.995, 4.259, -8.03], [-12.049, 4.237, -7.992], [-12.041, 0.0, -6.021], [-14.048, 1.419, -6.021], [-8.028, 0.0, -6.021], [-10.034, 1.419, -6.021], [-4.014, 0.0, -6.021], [-6.021, 1.419, -6.021], [0.0, 0.0, -6.021], [-2.007, 1.419, -6.021], [-10.034, 2.838, -4.014], [-12.041, 4.257, -4.014], [-6.021, 2.838, -4.014], [-8.028, 4.257, -4.014], [-2.007, 2.838, -4.014], [-4.014, 4.257, -4.014], [-14.048, 2.838, -4.014], [0.0, 4.257, -4.014], [-8.028, 0.0, -2.007], [-10.034, 1.419, -2.007], [-4.014, 0.0, -2.007], [-6.021, 1.419, -2.007], [0.0, 0.0, -2.007], [-2.007, 1.419, -2.007], [-12.041, 0.0, -2.007], [-14.048, 1.419, -2.007], [-6.021, 2.838, 0.0], [-8.028, 4.257, 0.0], [-2.007, 2.838, 0.0], [-4.014, 4.257, 0.0], [-14.048, 2.838, 0.0], [0.0, 4.257, 0.0], [-10.034, 2.838, 0.0], [-12.041, 4.257, 0.0], [-4.014, 0.0, 2.007], [-6.021, 1.419, 2.007], [0.0, 0.0, 2.007], [-2.007, 1.419, 2.007], [-12.041, 0.0, 2.007], [-14.048, 1.419, 2.007], [-8.028, 0.0, 2.007], [-10.034, 1.419, 2.007], [-2.007, 2.838, 4.014], [-4.014, 4.257, 4.014], [-14.048, 2.838, 4.014], [0.0, 4.257, 4.014], [-10.034, 2.838, 4.014], [-12.041, 4.257, 4.014], [-6.021, 2.838, 4.014], [-8.028, 4.257, 4.014], [0.0, 0.0, 6.021], [-2.007, 1.419, 6.021], [-12.041, 0.0, 6.021], [-14.048, 1.419, 6.021], [-8.028, 0.0, 6.021], [-10.034, 1.419, 6.021], [-4.014, 0.0, 6.021], [-6.021, 1.419, 6.021], [-8.001, 4.2, 7.956], [0.0, 4.227, 8.018], [-12.071, 4.284, 8.035], [-4.023, 4.244, 8.091], [-10.058, 2.913, 7.952], [-14.05, 2.852, 8.005], [-2.013, 2.842, 8.015], [-6.005, 2.792, 8.062], [-8.069, 5.671, 9.852], [-11.986, 5.732, 10.015], [-10.002, 1.513, 9.936], [-16.054, 5.582, 10.039], [-14.074, 1.448, 10.039], [-3.992, 5.623, 10.14], [-1.995, 1.421, 10.085], [-6.054, 1.364, 10.112], [-1.591, 4.827, 11.843], [-12.109, 1.917, 11.928], [-8.774, 4.567, 11.951], [-11.309, 4.463, 12.033], [-15.022, 4.669, 12.313], [-9.623, 1.874, 12.377], [-14.678, 1.928, 12.404], [-4.177, 4.676, 12.471], [-1.636, 1.923, 12.458], [-6.656, 1.841, 12.467], [-8.204, 0.378, 13.865], [-8.172, 3.234, 13.946], [-0.162, 0.462, 13.992], [-0.161, 3.283, 14.002], [-13.539, 0.406, 14.062], [-10.921, 0.348, 14.085], [-5.49, 3.261, 14.106], [-2.849, 3.299, 14.103], [-5.504, 0.393, 14.114], [-2.863, 0.457, 14.123], [-13.511, 3.274, 14.16], [-10.891, 3.182, 14.219], [-6.894, 1.819, 15.938], [-9.495, 4.664, 15.99], [-1.481, 1.874, 15.988], [-14.898, 4.696, 16.01], [-12.222, 1.774, 16.059], [-14.876, 1.835, 16.036], [-9.528, 1.786, 16.056], [-4.177, 4.677, 16.082], [-4.179, 1.848, 16.065], [-6.86, 4.668, 16.084], [-1.503, 4.71, 16.099], [-12.197, 4.688, 16.182], [-8.199, 3.228, 18.033], [-5.529, 0.43, 18.027], [-13.549, 3.246, 18.056], [-10.86, 0.398, 18.072], [-2.832, 3.258, 18.046], [-0.162, 0.439, 18.043], [-8.196, 0.405, 18.043], [-5.53, 3.242, 18.029], [-13.553, 0.412, 18.077], [-10.863, 3.233, 18.05], [-2.834, 0.442, 18.041], [-0.157, 3.264, 18.042], [-9.54, 1.82, 20.064], [-6.861, 4.662, 20.024], [-14.881, 1.84, 20.073], [-12.208, 4.659, 20.063], [-4.18, 1.839, 20.034], [-1.495, 4.685, 20.035], [-12.211, 1.829, 20.079], [-9.535, 4.657, 20.057], [-1.494, 1.847, 20.056], [-14.878, 4.679, 20.063], [-6.861, 1.826, 20.044], [-4.181, 4.683, 20.024], [-10.881, 3.242, 22.078], [-8.2, 0.39, 22.045], [-0.156, 3.274, 22.058], [-13.541, 0.408, 22.093], [-5.515, 3.26, 22.019], [-2.845, 0.411, 22.028], [-10.881, 0.399, 22.087], [-8.198, 3.247, 22.04], [-0.154, 0.406, 22.064], [-13.543, 3.26, 22.088], [-5.516, 0.404, 22.02], [-2.846, 3.272, 22.026]]}, "structure_relaxed_in_r2scan": {"lattice_angstrom": [[0.0, 5.676, 0.0], [-16.055, 0.0, 0.0], [0.104, 0.063, 41.976]], "species": ["Ta", "Ta", "Ta", "Pd", "Ta", "Ta", "Pd", "Ta", "Pd", "Pd", "Pd", "Pd", "Pd", "Pd", "Pd", "Pd", "Pd", "Pd", "Pd", "Pd", "Pd", "Pd", "Pd", "Pd", "Al", "As", "Al", "As", "Al", "Al", "As", "Pd", "Pd", "Al", "Al", "Al", "As", "As", "As", "Al", "As", "As", "As", "As", "Al", "Al", "As", "Al", "Al", "Al", "Al", "Al", "Al", "As", "As", "As", "As", "Al", "As", "Al", "As", "Al", "As", "Al", "As", "Al", "As", "Al", "As", "Al", "As", "Al", "As", "Al", "As", "Al", "As", "Al", "As", "Al", "As", "Al", "As", "Al", "As", "Al", "As", "Al", "As", "Al", "As", "Al", "As", "Al", "As", "Al", "As", "Al", "As", "Al", "As", "Al", "As", "Al", "As", "Al", "As", "Al", "As", "Al", "As", "Al", "As", "As", "As", "As", "As", "Al", "Al", "Al", "Al", "Al", "Al", "As", "Al", "As", "Al", "As", "As", "Pd", "Pd", "As", "As", "As", "Al", "Al", "As", "Al", "Al", "Pd", "Pd", "Pd", "Pd", "Pd", "Pd", "Pd", "Pd", "Pd", "Pd", "Pd", "Pd", "Pd", "Pd", "Pd", "Pd", "Pd", "Ta", "Ta", "Pd", "Ta", "Ta", "Ta", "Ta", "Pd", "Pd", "Pd", "Pd", "Pd", "Pd", "Pd", "Pd", "Pd", "Pd", "Pd", "Pd", "Pd", "Pd", "Pd", "Pd", "Pd", "Pd", "Ta", "Ta", "Ta", "Ta", "Ta", "Ta", "Pd", "Pd", "Pd", "Pd", "Pd", "Pd", "Pd", "Pd", "Pd", "Pd", "Pd", "Pd"], "cartesian_positions_angstrom": [[-9.663, 1.742, -18.02], [-14.999, 1.778, -17.958], [-1.632, 4.61, -17.996], [-1.635, 1.787, -17.989], [-4.308, 1.79, -17.988], [-6.969, 4.587, -17.973], [-6.976, 1.754, -17.965], [-12.328, 4.581, -17.907], [-9.652, 4.557, -17.875], [-4.311, 4.629, -17.874], [-12.351, 1.776, -17.842], [-14.956, 4.6, -17.802], [-8.285, 0.33, -16.006], [-0.314, 0.397, -16.015], [-8.286, 3.152, -15.996], [-2.973, 0.4, -16.011], [-0.311, 3.155, -15.986], [-2.966, 3.18, -15.997], [-10.978, 0.321, -15.982], [-5.648, 3.184, -15.976], [-5.65, 0.396, -15.959], [-11.003, 3.182, -15.883], [-13.677, 0.411, -15.803], [-13.666, 3.172, -15.732], [-4.291, 4.666, -14.486], [-1.681, 1.74, -14.39], [-15.185, 4.656, -14.395], [-6.974, 1.769, -14.342], [-9.421, 4.569, -14.309], [-12.273, 4.727, -14.197], [-12.385, 1.696, -13.941], [-9.762, 1.708, -13.882], [-1.683, 4.733, -13.772], [-6.27, 2.824, -12.147], [-13.775, 2.75, -12.03], [-1.967, 2.77, -12.099], [-4.094, 4.11, -12.099], [-8.132, 4.428, -12.082], [-15.894, 4.118, -12.03], [-10.064, 2.938, -11.839], [-12.022, 4.373, -11.798], [-6.058, 1.428, -10.106], [-2.009, 1.333, -10.109], [-14.079, 1.422, -9.996], [-4.068, 5.646, -10.133], [-16.021, 5.626, -10.068], [-10.044, 1.436, -9.927], [-8.064, 5.703, -10.017], [-12.064, 5.774, -9.866], [-2.026, 2.799, -8.076], [-6.013, 2.825, -8.057], [-14.08, 2.856, -8.009], [-10.017, 2.88, -7.975], [-4.017, 4.262, -8.074], [-0.033, 4.25, -8.035], [-8.006, 4.266, -8.025], [-12.054, 4.241, -7.977], [-12.041, 0.0, -6.021], [-14.048, 1.419, -6.021], [-8.028, 0.0, -6.021], [-10.034, 1.419, -6.021], [-4.014, 0.0, -6.021], [-6.021, 1.419, -6.021], [0.0, 0.0, -6.021], [-2.007, 1.419, -6.021], [-10.034, 2.838, -4.014], [-12.041, 4.257, -4.014], [-6.021, 2.838, -4.014], [-8.028, 4.257, -4.014], [-2.007, 2.838, -4.014], [-4.014, 4.257, -4.014], [-14.048, 2.838, -4.014], [0.0, 4.257, -4.014], [-8.028, 0.0, -2.007], [-10.034, 1.419, -2.007], [-4.014, 0.0, -2.007], [-6.021, 1.419, -2.007], [0.0, 0.0, -2.007], [-2.007, 1.419, -2.007], [-12.041, 0.0, -2.007], [-14.048, 1.419, -2.007], [-6.021, 2.838, 0.0], [-8.028, 4.257, 0.0], [-2.007, 2.838, 0.0], [-4.014, 4.257, 0.0], [-14.048, 2.838, 0.0], [0.0, 4.257, 0.0], [-10.034, 2.838, 0.0], [-12.041, 4.257, 0.0], [-4.014, 0.0, 2.007], [-6.021, 1.419, 2.007], [0.0, 0.0, 2.007], [-2.007, 1.419, 2.007], [-12.041, 0.0, 2.007], [-14.048, 1.419, 2.007], [-8.028, 0.0, 2.007], [-10.034, 1.419, 2.007], [-2.007, 2.838, 4.014], [-4.014, 4.257, 4.014], [-14.048, 2.838, 4.014], [0.0, 4.257, 4.014], [-10.034, 2.838, 4.014], [-12.041, 4.257, 4.014], [-6.021, 2.838, 4.014], [-8.028, 4.257, 4.014], [0.0, 0.0, 6.021], [-2.007, 1.419, 6.021], [-12.041, 0.0, 6.021], [-14.048, 1.419, 6.021], [-8.028, 0.0, 6.021], [-10.034, 1.419, 6.021], [-4.014, 0.0, 6.021], [-6.021, 1.419, 6.021], [-7.979, 4.198, 7.926], [0.014, 4.238, 8.024], [-12.052, 4.297, 8.032], [-4.002, 4.249, 8.08], [-10.041, 2.915, 7.966], [-14.032, 2.861, 8.022], [-1.992, 2.828, 8.057], [-5.988, 2.8, 8.066], [-8.013, 5.686, 9.809], [-11.951, 5.758, 10.02], [-9.942, 1.486, 9.9], [-15.974, 5.554, 10.085], [-14.039, 1.473, 10.06], [-4.011, 5.633, 10.134], [-1.966, 1.362, 10.093], [-6.031, 1.404, 10.117], [-1.542, 4.757, 11.828], [-12.2, 1.937, 11.946], [-8.709, 4.525, 11.864], [-11.191, 4.456, 11.978], [-14.898, 4.641, 12.272], [-9.659, 1.867, 12.351], [-14.71, 1.929, 12.433], [-4.166, 4.659, 12.428], [-1.658, 1.942, 12.47], [-6.67, 1.826, 12.492], [-8.228, 0.358, 13.832], [-8.2, 3.22, 13.933], [-0.18, 0.46, 13.969], [-0.178, 3.315, 13.972], [-13.577, 0.388, 14.064], [-10.952, 0.321, 14.049], [-5.501, 3.273, 14.091], [-2.87, 3.313, 14.099], [-5.508, 0.366, 14.089], [-2.876, 0.437, 14.095], [-13.552, 3.269, 14.196], [-10.926, 3.186, 14.17], [-6.91, 1.79, 15.913], [-9.502, 4.66, 15.985], [-1.499, 1.868, 15.962], [-14.939, 4.706, 16.016], [-12.244, 1.751, 16.019], [-14.906, 1.829, 16.058], [-9.567, 1.777, 16.047], [-4.195, 4.681, 16.074], [-4.198, 1.84, 16.06], [-6.882, 4.651, 16.072], [-1.524, 4.704, 16.114], [-12.209, 4.659, 16.161], [-8.217, 3.215, 18.011], [-5.547, 0.423, 18.015], [-13.568, 3.236, 18.032], [-10.882, 0.386, 18.046], [-2.856, 3.258, 18.03], [-0.189, 0.44, 18.036], [-8.214, 0.395, 18.023], [-5.549, 3.236, 18.008], [-13.574, 0.406, 18.057], [-10.885, 3.217, 18.027], [-2.857, 0.443, 18.028], [-0.182, 3.259, 18.032], [-9.559, 1.809, 20.054], [-6.879, 4.654, 20.027], [-14.897, 1.837, 20.066], [-12.224, 4.647, 20.054], [-4.201, 1.842, 20.033], [-1.514, 4.684, 20.038], [-12.234, 1.814, 20.06], [-9.55, 4.643, 20.037], [-1.515, 1.847, 20.05], [-14.895, 4.674, 20.051], [-6.876, 1.818, 20.034], [-4.207, 4.681, 20.022], [-10.896, 3.233, 22.079], [-8.216, 0.379, 22.05], [-0.172, 3.274, 22.065], [-13.557, 0.402, 22.089], [-5.534, 3.255, 22.037], [-2.862, 0.419, 22.039], [-10.897, 0.382, 22.086], [-8.214, 3.238, 22.044], [-0.17, 0.408, 22.072], [-13.559, 3.253, 22.085], [-5.535, 0.409, 22.033], [-2.864, 3.272, 22.038]]}}], "notes_on_the_results": {"notes": ["in 3 of its 4 cells the two crystals have mixed, so the interface isn't abrupt: the barrier there is that of the mixed layer found, and not of the contact's own crystal and face, and the interface energy includes the heat of that reaction, as far as this thin cell and short search let it go", "the search could add or remove atoms at the chemical potentials given, as if from a reservoir, and the interface energy includes what that gained; had the two crystals been their only source, with pure elements left over, the same cells would give 1.13 J/m², or less if those elements reacted in turn"]}, "run_times": ["structure search with the learned potential PET-MAD, 4 runs (96 to 199 atoms): 386 to 1,269 s each on 16 vCPUs (AMD EPYC).", "r²SCAN relaxation in our DFT code, 4 runs (96 to 199 atoms): 166 to 546 s each on 16 vCPUs (AMD EPYC, Intel Xeon).", "r²SCAN single point in our DFT code (96 atoms): 543 s on 16 vCPUs (AMD EPYC).", "r²SCAN single point in our DFT code, 3 runs (185 to 199 atoms): 136 to 321 s each on 60 vCPUs (AMD EPYC, Intel Xeon)."]}